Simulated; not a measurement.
{"formula": "Ba2Ir2Sn", "space_group": "C2/c", "property": "relaxed structure and formation energy", "method": {"name": "r²SCAN", "program": "our DFT code", "known_error": "On alloys and other crystals with few anions or none in our tests, it missed measured formation enthalpies by 0.05 eV per atom and volumes by 1.5% on average. Its competing phases and elements may have used any of our builds. Put on one zero, their energies agreed within 0.13 meV per atom in nine of ten, but about one magnetic run in fifty ended in another state."}, "notes": ["A learned potential took the relaxation's first steps, and DFT finished it. No distortion of lower symmetry was looked for, except any that an order of spins or orbitals brings, so the crystal may be unstable against one.", "The values with spin–orbit coupling rest on a further run, with no atom moved. All the others leave it out. In our tests on six compounds, our DFT code and VASP differed by 0.01 eV per atom on average in the coupling's effect on the formation energy.", "The hull is built from a list of measured and predicted phases of these elements, in the same method. Most of those were relaxed by a learned potential and then loosely by DFT, which in a few left the potential's cell as it was.", "In our tests the cohesive energies of 22 transition metals missed by 0.4 eV per atom on average, and a compound carries its elements' errors in proportion.", "The formation energy is relative to bcc Ba, fcc Ir and grey Sn.", "Our list of phases has no other structure of this formula, so none was compared.", "r²SCAN puts grey tin, the reference for Sn, about 0.1 eV per atom too far below white tin, the metal (against the real difference in Mehl et al., arXiv:2010.07168). So a metal's formation energy can be about 0.1 eV too high for each Sn atom, as our fit to measured intermetallics also finds, with a wide scatter. That changes its energy above the hull only where elemental Sn is a competing phase."], "caution": "Some of these results are doubtful; see the notes after them.", "values": {"formation_energy_eV_per_atom": -0.457, "energy_above_hull_meV_per_atom": 98, "cohesive_energy_eV_per_atom": 4.77, "band_gap_eV": 0.0, "states_at_fermi_level_per_eV_per_atom": 0.21, "unenhanced_sommerfeld_coefficient_mJ_per_K2_per_mol_of_atoms": 0.49, "density_g_per_cm3": 9.55, "volume_Å3_per_atom": 27.05, "magnetic_order": "none", "formation_energy_with_spin_orbit_eV_per_atom": -0.442, "band_gap_with_spin_orbit_eV": 0.0, "states_at_fermi_level_with_spin_orbit_per_eV_per_atom": 0.15, "dimensions_of_bonding": 3, "is_polar": false, "nearest_neighbours_Å": {"Ir–Ir": 2.51, "Ir–Sn": 2.78, "Ba–Ir": 3.25}, "neighbours": {"Ba": "6 Ir at 3.25 to 3.57 Å, 4 Sn at 3.50 to 4.06 Å and 3 Ba (1 at 3.77, 1 at 3.79 and 1 at 3.80 Å)", "Ir": "1 Ir at 2.51 Å, 2 Sn at 2.78 and 2.79 Å and 6 Ba at 3.25 to 3.57 Å", "Sn": "4 Ir (2 at 2.78 and 2 at 2.79 Å) and 8 Ba at 3.50 to 4.06 Å"}, "lowest_mixture_of_other_formulas": [{"formula": "BaIr2", "space_group": "P4_332", "share_of_atoms": 0.6, "formation_energy_eV_per_atom": -0.362, "structure_is_by_analogy": true}, {"formula": "BaSn", "space_group": "Cmcm", "share_of_atoms": 0.4, "formation_energy_eV_per_atom": -0.846, "structure_is_from": "the Materials Project"}], "energy_above_that_mixture_meV_per_atom": 98}, "structure": {"cell": {"a": 10.336, "b": 6.524, "c": 8.2, "beta": 101.9}, "sites": [["Ba", "8f", 0.144, 0.1331, 0.1384], ["Ir", "8f", 0.1463, 0.3461, 0.5071], ["Sn", "4e", 0, 0.583, 0.25]], "relaxed_in": "r²SCAN", "before_relaxation": {"source": "a calculated one from the Alexandria database", "space_group": "C2/c", "cell": {"a": 10.457, "b": 6.547, "c": 8.268, "beta": 101.79}, "sites": [["Ba", "8f", 0.1447, 0.1337, 0.1397], ["Ir", "8f", 0.1461, 0.3472, 0.5066], ["Sn", "4e", 0, 0.585, 0.25]]}}, "notes_on_the_results": {"notes": ["The states at the Fermi level are averaged over about 0.1 eV. Its bands overlap so little that this average may be what gives it most of them, so they and the Sommerfeld coefficient are only rough.", "The relaxed crystal is itself among the listed phases, one from Alexandria.", "No lower state came from starting with parallel spins.", "It has no gap, as the valence and conduction bands overlap, by at least 0.18 eV.", "With spin–orbit coupling it has no gap, as the valence and conduction bands overlap by at least 0.04 eV. Without it there is none, as they overlap by at least 0.18 eV. The two overlaps come from different k-points, so a change in them needn't all be the coupling's."]}, "run_times": {"relaxation_and_ground_state": ["The learned potential PET-MAD, first guess at the structure, which DFT may not use (10 atoms): 18 s on 4 vCPUs (AMD EPYC).", "Our DFT code, r²SCAN single point, 2 runs (10 atoms): 14 s (147 k-points, light settings) and 17 s (36 k-points, spin-polarised) on 4 vCPUs (AMD EPYC).", "Our DFT code, r²SCAN single point, 3 runs (10 atoms): from 10 s (147 k-points, spin-polarised, light settings) to 13 s (300 k-points) on 16 vCPUs (AMD EPYC), summing to 36 s.", "Our DFT code, r²SCAN relaxation (10 atoms, 144 k-points, 7 steps): 23 s on 16 vCPUs (AMD EPYC).", "Our DFT code, r²SCAN single point with band energies, 3 runs (10 atoms, 192 k-points): from 8 s (bands at 45 k-points) to 22 s (bands at 234 k-points) on 16 vCPUs (AMD EPYC), summing to 44 s.", "Our DFT code, r²SCAN single point with density of states (10 atoms, 75 k-points, 600-point k-mesh for the density of states): 12 s on 16 vCPUs (AMD EPYC).", "Our DFT code, r²SCAN+SOC single point with density of states (10 atoms, 75 k-points, 600-point k-mesh for the density of states): 3.2 min on 16 vCPUs (AMD EPYC).", "Our DFT code, r²SCAN+SOC single point with band energies (10 atoms, 75 k-points, bands at 14 k-points): 20 s on 16 vCPUs (AMD EPYC).", "Together these used 91 vCPU-minutes."]}}